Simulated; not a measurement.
{"material": "amorphous SiO₂/largely crystalline HfO₂ with an oxide layer of 75% Y and 25% Tl", "family": "dipole layers between amorphous silica and largely crystalline hafnia", "design": {"dopant": "Tl", "codopant": "Y", "share": 75}, "added_cations_1e14_per_cm2": {"Tl": 1.81, "Y": 5.44}, "method": "Learned potentials made this structure. NEP89 quenched the two films, and PET-MAD relaxed them, and then, with every mass set to 25 u, melted the middle of the stack at 5000 K, held it at 3200 K for 4.5 ps, cooled it to 1400 K in 9 ps and then to 100 K, and relaxed it. r²SCAN at 500 eV (PAW, Γ point, dipole correction) then relaxed it for up to 12 steps, towards 0.12 eV/Å. Atoms tagged 0 stayed where the potentials put them, and those tagged 2 moved as one body. The undoped stacks' and crystalline oxides' values were calculated beforehand in the DFT code, with the same PAW files. A threshold shift is the vacuum step of a blank, which is the same stack with a layer of HfO₂, less this stack's.", "check_against_measurements": "This method missed its check: for six elements, differences between mean shifts were 0.32 V off, where 0.25 was allowed and predicting no change gives 0.44. That supports a large change's direction, and not its size. The other quantities are unchecked. No measured shift was compared for Tl. Measured with Y alone, in other stacks: −0.14 V for 0.1 nm of its oxide, and −0.22 V for 0.7 nm (Zheng et al., IEEE Transactions on Electron Devices, 2022).", "limits": "There is no silicon channel, gate metal or fixed charge, and the layer was put at the interface by hand. The potentials have no explicit long-range electrostatics. PET-MAD's energies favour large dipoles more than r²SCAN's do, so it probably exaggerates differences between layers. The slab's free faces can set its gap. The melt's height is fixed by an assumed volume for each oxide, which the added thickness mostly repeats.", "note": "This is one small glass. Its step scatters from glass to glass by 0.6 to 1.2 V, depending on the layer, so only the mean of many is a prediction. A state's shares are as the DFT code divides it among the atoms, and another division would give other shares.", "zero_of_the_shifts": "The blank only adds HfO₂ to HfO₂, which should shift nothing, yet its vacuum step lies 0.26 ± 0.05 V from that of the stack with no layer, for an unknown cause. So the zero of these shifts is unsure by about that much, and those from the blank were mostly more negative than the measured ones.", "threshold_shift_of_all_cells_V": {"mean": -0.614, "standard_error": 0.071, "cells": 126, "mean_from_the_stack_with_no_layer": -0.345}, "r2SCAN": {"vacuum_step_hafnia_less_silica_eV": -1.22, "slab_gap_eV": 3.293, "highest_filled_state_shares": {"Si": 0.0, "O": 0.95, "Hf": 0.04, "Y": 0.01, "Tl": 0.0}, "lowest_empty_state_shares": {"Si": 0.0, "O": 0.28, "Hf": 0.03, "Y": 0.16, "Tl": 0.53}, "threshold_shift_V": -0.713, "largest_force_left_eV_per_angstrom": 0.087, "dopants": {"Tl": {"effective_coordination_number": 1.79, "oxygen_bond_angstrom": 2.497, "share_of_its_oxygens_on_Si": 0.0, "share_of_its_oxygens_on_Hf": 0.75}, "Y": {"effective_coordination_number": 4.7, "oxygen_bond_angstrom": 2.242, "share_of_its_oxygens_on_Si": 0.24, "share_of_its_oxygens_on_Hf": 0.71}}, "Si_O_Si_bridges": 44, "oxygens_on_one_Si": 8, "O_O_bonds": 0}, "structure_from_the_learned_potentials": {"cell_angstrom": [10.5, 10.5, 29.0], "elements": "Si O O O O Si Si O O O Si O Si O O Si Si O Si Si O O O O O O O Si O O Si O O O O O O O Si O Si Si O O Si O Si O O O O Si O O O O Si O O O Si O O Si O O Si O O Si Si Si O Hf Hf O O O O O O O O Hf O Hf O O O O O Hf O Hf O Hf O O O O O Hf Hf O O Hf Hf O O O O O Hf Hf O O O O Hf Hf O O O O Hf Hf O O O O Hf Hf O O Hf Hf O Hf Hf O O O Hf O O O Y Y O O O Y O O O Y O Y Tl Y O Tl", "tags": "000001011011011100101010101100101100001101100101011011011110000110100100221222121111112221212121122121112212111222111122122112111222222112212211111111111111111111", "positions_angstrom": [[2.89, 8.423, 5.668], [7.888, 6.806, 6.016], [8.286, 2.009, 6.994], [9.665, 8.575, 5.52], [4.387, 8.602, 5.092], [4.326, 2.8, 11.65], [6.776, 9.222, 8.549], [3.205, 3.415, 10.635], [9.22, 3.819, 12.629], [8.072, 8.752, 7.685], [9.805, 8.722, 11.58], [8.645, 3.661, 9.978], [1.938, 3.24, 6.735], [6.799, 0.18, 9.326], [0.285, 5.615, 17.717], [7.795, 4.665, 9.092], [1.843, 8.073, 8.209], [3.144, 2.26, 6.255], [4.739, 7.771, 12.569], [1.388, 6.0, 6.21], [4.272, 0.098, 10.11], [4.971, 0.527, 5.503], [0.63, 7.692, 11.737], [1.742, 9.541, 5.31], [7.08, 5.712, 10.075], [8.966, 5.626, 8.204], [8.537, 7.811, 11.087], [1.657, 7.342, 18.948], [0.643, 9.047, 7.668], [0.4, 2.81, 6.431], [0.066, 0.839, 10.039], [2.182, 4.626, 5.972], [2.386, 9.67, 11.854], [4.456, 3.867, 12.83], [7.006, 9.18, 5.258], [5.868, 2.868, 5.947], [1.496, 6.551, 7.741], [10.315, 5.756, 5.912], [2.108, 8.163, 11.301], [6.356, 8.127, 9.627], [8.16, 8.385, 6.091], [3.824, 10.43, 11.658], [1.085, 4.245, 14.695], [10.125, 0.452, 6.04], [8.85, 5.644, 6.581], [1.606, 1.424, 10.149], [0.329, 9.528, 6.13], [2.231, 8.187, 9.721], [4.987, 1.571, 8.006], [9.696, 1.667, 11.12], [3.313, 7.189, 11.851], [9.874, 1.693, 7.012], [10.26, 9.779, 10.391], [3.836, 1.375, 12.377], [2.157, 7.042, 5.232], [4.857, 9.384, 12.375], [7.081, 7.189, 10.717], [0.644, 3.822, 10.682], [4.505, 7.302, 14.054], [5.635, 9.435, 7.422], [4.702, 1.822, 6.414], [6.578, 3.609, 8.308], [3.113, 8.473, 7.285], [9.653, 3.301, 11.197], [9.655, 9.347, 13.032], [1.97, 3.516, 8.32], [1.839, 3.04, 9.879], [10.328, 1.296, 8.496], [8.047, 4.34, 6.117], [5.433, 1.089, 9.487], [7.188, 3.207, 6.839], [5.518, 9.542, 5.809], [3.526, 2.057, 22.08], [0.025, 0.587, 23.473], [3.344, 7.49, 15.743], [7.021, 2.056, 22.084], [5.27, 4.544, 23.85], [5.276, 6.985, 23.901], [6.822, 6.158, 18.129], [5.277, 9.794, 23.846], [8.031, 5.458, 15.736], [7.158, 1.036, 18.436], [9.878, 0.878, 18.861], [3.5, 10.22, 19.831], [2.77, 7.161, 17.778], [10.458, 4.745, 19.619], [0.022, 4.584, 21.893], [0.02, 7.308, 22.088], [0.03, 9.836, 21.889], [5.284, 8.745, 20.26], [1.778, 9.791, 23.844], [5.348, 7.678, 18.459], [3.523, 4.585, 21.894], [3.578, 4.748, 19.807], [0.023, 2.059, 22.087], [7.04, 4.888, 19.733], [2.062, 8.497, 20.132], [3.523, 7.306, 22.09], [8.771, 4.544, 23.848], [1.767, 5.955, 19.833], [7.028, 7.304, 22.081], [1.322, 1.797, 18.783], [3.134, 0.39, 16.805], [5.314, 0.75, 20.059], [1.777, 1.732, 23.896], [3.526, 0.586, 23.471], [5.319, 2.156, 18.534], [8.769, 6.988, 23.908], [3.911, 4.027, 18.001], [5.039, 6.092, 19.802], [8.656, 3.416, 20.075], [3.529, 9.83, 21.889], [7.024, 5.838, 23.477], [8.772, 3.174, 22.375], [5.277, 3.495, 20.231], [1.914, 2.034, 16.759], [3.4, 1.486, 18.763], [9.418, 8.414, 15.998], [7.022, 0.589, 23.476], [8.773, 8.424, 22.372], [7.041, 8.72, 18.211], [1.771, 4.54, 23.849], [8.777, 9.797, 23.841], [8.778, 9.112, 20.277], [8.626, 2.36, 18.041], [1.773, 8.422, 22.372], [1.656, 10.269, 18.112], [6.842, 3.609, 18.056], [4.2, 9.468, 17.999], [5.271, 1.737, 23.903], [5.272, 3.176, 22.375], [5.276, 8.422, 22.374], [1.767, 6.983, 23.902], [7.024, 9.834, 21.892], [0.019, 5.836, 23.478], [6.972, 9.983, 19.764], [1.767, 3.418, 20.13], [1.774, 3.174, 22.373], [3.52, 5.836, 23.48], [0.199, 7.992, 18.642], [8.771, 1.737, 23.902], [7.024, 4.582, 21.893], [0.167, 9.749, 19.739], [8.68, 2.452, 16.09], [4.879, 1.49, 16.599], [3.571, 5.304, 15.554], [2.723, 5.211, 13.584], [8.945, 6.902, 17.514], [8.825, 5.922, 19.68], [0.004, 3.269, 18.195], [2.626, 9.441, 15.47], [1.901, 4.293, 16.69], [6.087, 7.11, 11.989], [1.729, 7.044, 14.583], [5.216, 7.238, 16.505], [0.481, 8.798, 14.672], [1.658, 0.593, 20.43], [9.397, 4.039, 14.763], [7.332, 9.38, 15.595], [5.981, 5.173, 16.387], [5.542, 2.275, 10.635], [6.183, 1.808, 14.59]]}, "structure_after_r2SCAN": {"cell_angstrom": [10.5, 10.5, 29.0], "elements": "Si O O O O Si Si O O O Si O Si O O Si Si O Si Si O O O O O O O Si O O Si O O O O O O O Si O Si Si O O Si O Si O O O O Si O O O O Si O O O Si O O Si O O Si O O Si Si Si O Hf Hf O O O O O O O O Hf O Hf O O O O O Hf O Hf O Hf O O O O O Hf Hf O O Hf Hf O O O O O Hf Hf O O O O Hf Hf O O O O Hf Hf O O O O Hf Hf O O Hf Hf O Hf Hf O O O Hf O O O Y Y O O O Y O O O Y O Y Tl Y O Tl", "tags": "000001011011011100101010101100101100001101100101011011011110000110100100221222121111112221212121122121112212111222111122122112111222222112212211111111111111111111", "positions_angstrom": [[2.89, 8.423, 5.668], [7.888, 6.806, 6.016], [8.286, 2.009, 6.994], [9.665, 8.575, 5.52], [4.387, 8.602, 5.092], [4.444, 2.793, 11.598], [6.776, 9.222, 8.549], [3.271, 3.383, 10.62], [9.296, 3.808, 12.579], [8.072, 8.752, 7.685], [9.935, 8.693, 11.589], [8.698, 3.619, 9.928], [1.938, 3.24, 6.735], [6.85, 0.185, 9.29], [0.718, 5.392, 17.575], [7.821, 4.641, 9.087], [1.843, 8.073, 8.209], [3.144, 2.26, 6.255], [4.912, 7.778, 12.523], [1.388, 6.0, 6.21], [4.355, 0.07, 10.108], [4.971, 0.527, 5.503], [0.79, 7.688, 11.796], [1.742, 9.541, 5.31], [7.146, 5.692, 10.089], [8.966, 5.626, 8.204], [8.707, 7.765, 11.025], [2.121, 7.112, 18.867], [0.643, 9.047, 7.668], [0.4, 2.81, 6.431], [0.126, 0.816, 10.022], [2.182, 4.626, 5.972], [2.508, 9.664, 11.866], [4.683, 3.887, 12.716], [7.006, 9.18, 5.258], [5.868, 2.868, 5.947], [1.496, 6.551, 7.741], [10.315, 5.756, 5.912], [2.248, 8.163, 11.289], [6.437, 8.119, 9.64], [8.16, 8.385, 6.091], [3.943, 10.431, 11.669], [1.428, 4.089, 14.568], [10.125, 0.452, 6.04], [8.85, 5.644, 6.581], [1.666, 1.396, 10.106], [0.329, 9.528, 6.13], [2.263, 8.188, 9.709], [4.987, 1.571, 8.006], [9.758, 1.636, 11.11], [3.503, 7.222, 11.761], [9.874, 1.693, 7.012], [10.376, 9.753, 10.399], [3.941, 1.388, 12.348], [2.157, 7.042, 5.232], [4.984, 9.4, 12.397], [7.227, 7.183, 10.691], [0.699, 3.788, 10.659], [4.696, 7.183, 13.959], [5.635, 9.435, 7.422], [4.702, 1.822, 6.414], [6.578, 3.609, 8.308], [3.113, 8.473, 7.285], [9.707, 3.27, 11.15], [9.776, 9.293, 13.047], [1.97, 3.516, 8.32], [1.896, 3.014, 9.871], [10.328, 1.296, 8.496], [8.047, 4.34, 6.117], [5.485, 1.078, 9.46], [7.188, 3.207, 6.839], [5.518, 9.542, 5.809], [4.012, 1.826, 21.925], [0.511, 0.355, 23.318], [3.683, 7.34, 15.71], [7.507, 1.825, 21.93], [5.756, 4.313, 23.695], [5.762, 6.754, 23.746], [7.227, 5.933, 18.01], [5.763, 9.562, 23.692], [8.412, 5.262, 15.676], [7.662, 0.799, 18.308], [10.368, 0.655, 18.695], [3.974, 10.009, 19.684], [3.264, 6.917, 17.736], [10.915, 4.525, 19.474], [0.508, 4.353, 21.738], [0.506, 7.077, 21.933], [0.516, 9.604, 21.734], [5.762, 8.518, 20.104], [2.264, 9.559, 23.689], [5.782, 7.442, 18.329], [4.009, 4.354, 21.74], [4.058, 4.515, 19.652], [0.509, 1.828, 21.932], [7.491, 4.658, 19.594], [2.539, 8.278, 20.006], [4.009, 7.074, 21.936], [9.257, 4.313, 23.694], [2.208, 5.724, 19.735], [7.514, 7.072, 21.927], [1.807, 1.586, 18.642], [3.615, 0.197, 16.661], [5.798, 0.512, 19.9], [2.263, 1.501, 23.742], [4.012, 0.355, 23.317], [5.821, 1.915, 18.389], [9.255, 6.757, 23.753], [4.462, 3.863, 17.822], [5.489, 5.872, 19.712], [9.142, 3.185, 19.923], [4.015, 9.599, 21.735], [7.51, 5.607, 23.322], [9.258, 2.943, 22.22], [5.746, 3.261, 20.079], [2.402, 1.84, 16.624], [3.89, 1.28, 18.611], [9.817, 8.233, 15.909], [7.508, 0.357, 23.321], [9.259, 8.193, 22.218], [7.481, 8.485, 18.043], [2.257, 4.309, 23.694], [9.263, 9.566, 23.686], [9.259, 8.882, 20.109], [9.106, 2.138, 17.915], [2.259, 8.19, 22.218], [2.15, 10.062, 17.986], [7.326, 3.379, 17.927], [4.645, 9.239, 17.833], [5.757, 1.506, 23.748], [5.758, 2.945, 22.22], [5.762, 8.191, 22.219], [2.253, 6.752, 23.748], [7.51, 9.603, 21.737], [0.505, 5.605, 23.324], [7.453, 9.736, 19.608], [2.256, 3.198, 19.966], [2.26, 2.943, 22.218], [4.006, 5.605, 23.325], [0.676, 7.758, 18.519], [9.257, 1.506, 23.747], [7.51, 4.35, 21.739], [0.646, 9.535, 19.583], [9.09, 2.227, 15.948], [5.391, 1.255, 16.458], [3.91, 5.165, 15.449], [3.013, 5.164, 13.506], [9.361, 6.688, 17.394], [9.273, 5.684, 19.529], [0.48, 3.048, 18.036], [3.003, 9.282, 15.348], [2.303, 4.077, 16.541], [6.295, 7.159, 11.999], [2.018, 6.914, 14.591], [5.608, 7.02, 16.362], [0.814, 8.682, 14.552], [2.139, 0.38, 20.286], [9.741, 3.892, 14.673], [7.702, 9.099, 15.444], [6.32, 4.946, 16.288], [5.634, 2.264, 10.579], [6.794, 1.568, 14.488]]}, "run_times": ["melt and quench of 2 cells with the learned potential PET-MAD, 64 runs (162 atoms): 1,993 to 5,493 s each on 4 vCPUs (AMD EPYC, Intel Xeon).", "r²SCAN relaxation, 126 runs (162 atoms): 98 to 1,571 s each on 16 vCPUs (AMD EPYC, Intel Xeon).", "HSE06 single point, 3 runs (162 atoms): 834 to 1,563 s each on 16 vCPUs (Intel Xeon)."]}